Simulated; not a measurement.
{"formula": "(NH4)2MoO4", "space_group": "C2/m", "property": "orbital make-up of the electronic states", "method": {"name": "r²SCAN+rVV10, with Löwdin's projections of the states", "program": "our DFT code", "known_error": "In our tests on 61 crystals, our DFT code and VASP agreed within 0.05 eV on a centre and 1 point on a share nine times in ten, but another choice of orbitals often changes a share by 10 to 60% of itself, and typically moves a centre by 0.1 eV, or by 0.3 for an early metal's d and 0.7 for a metal's p."}, "notes": ["Our DFT code projects the states on free atoms' orbitals, made orthogonal by Löwdin's method, and our own script averages over energy, so counts and shares are approximate.", "A shell's centre is the mean energy of the middle 80% of its filled states, over all its element's atoms, and its marks are the means around their 10% and 90% points. Its count includes its share of the bonds, so a formally empty shell has one too.", "What a shell has below the lowest energy that is counted, as in the 2s bands of N, O and F, is left out, so its count can be short.", "Energies are from the valence-band top, and states are counted down to −12 eV. A shell may have gaps between its marks, so its centre is a mean and needn't be a level. Weight in a distant band can pull a mark far out, and the centre too.", "The shares of the highest filled and the lowest empty state are means over any states that are degenerate with them. Those within 0.3 eV can differ, since a flatter band nearby can outweigh that state.", "The rest of the states lies in shells that aren't named, such as most elements' outer s, or in no orbital, as between the atoms. Most metals' empty p shells aren't projected on, so their neighbours' counts and shares take in part of that weight.", "The remaining notes are on the crystal's structure and ground state.", "In a crystal of molecules, the gap in r²SCAN+rVV10 was typically 35 to 45% narrower than by G₀W₀ in our tests."], "values": {"filled_shells": {"N 2p": {"electrons_per_atom": 4.2, "centre_eV": -6.49, "lower_mark_eV": -6.9, "upper_mark_eV": -4.0}, "H 1s": {"electrons_per_atom": 0.4, "centre_eV": -6.57, "lower_mark_eV": -6.9, "upper_mark_eV": -6.0}, "Mo 4d": {"electrons_per_atom": 3.5, "centre_eV": -2.97, "lower_mark_eV": -3.7, "upper_mark_eV": -2.7}, "O 2p": {"electrons_per_atom": 4.8, "centre_eV": -1.34, "lower_mark_eV": -3.3, "upper_mark_eV": -0.2}}, "shares_within_0.3_eV_of_the_valence_band_top_percent": {"O 2p": 96, "N 2p": 2, "the rest": 1}, "shares_within_0.3_eV_of_the_conduction_band_bottom_percent": {"Mo 4d": 55, "O 2p": 35, "H 1s": 3, "N 2p": 1, "the rest": 6}, "shares_of_the_highest_filled_state_percent": {"O 2p": 99, "the rest": 1}, "shares_of_the_lowest_empty_state_percent": {"Mo 4d": 54, "O 2p": 30, "H 1s": 7, "the rest": 9}}, "structure": {"cell": {"a": 12.609, "b": 6.515, "c": 7.641, "beta": 117.53}, "sites": [["N", "4i", 0.0214, 0, 0.2684], ["N", "4i", 0.3323, 0, 0.7616], ["H", "4i", 0.0787, 0, 0.2056], ["H", "4i", 0.0652, 0, 0.8452], ["H", "4i", 0.3599, 0, 0.9126], ["H", "4i", 0.4087, 0, 0.7441], ["H", "8j", 0.0401, 0.1273, 0.3586], ["H", "8j", 0.2211, 0.3743, 0.3049], ["Mo", "4i", 0.3337, 0, 0.2775], ["O", "4i", 0.1821, 0, 0.0947], ["O", "4i", 0.4302, 0, 0.1677], ["O", "8j", 0.1419, 0.2791, 0.5746]], "relaxed_in": "r²SCAN+rVV10", "starting_structure": "a calculated one from the Materials Project"}, "ground_state": {"method": "r²SCAN+rVV10", "program": "our DFT code", "energy_above_hull_meV_per_atom": 0, "magnetic_order": "none"}, "run_times": {"this_property": ["Our DFT code, r²SCAN+rVV10 single point with density of states (30 atoms, 100 k-points, 800-point k-mesh for the density of states): 41 s on 16 vCPUs (AMD EPYC)."]}}